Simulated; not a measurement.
{"series": "the reactions of one N vacancy (at N87, a vacancy of N) in a stack of SiO₂ on GaN(1-100), by the reagent", "what_changes": "the reagent", "about": "These values are gathered from the members' own records, and the series may have further members that aren't given here. A pair of members is compared in the methods that have both. The methods disagree on it if two put it in opposite orders, each by more than any stated margin, and it's otherwise too close to tell if one is within that margin. Signs are counted likewise. A percentage is null where the mean size is within the margin. Agreement between methods doesn't show that they're right.", "quantities": [{"quantity": "the barrier from the start, in eV", "methods_and_checks": ["Plane-wave PAW DFT, with waves that fade out about a cutoff of 510 eV and end at 561, the one k-point (¼, ¼, ¼) and 0.01 eV of Gaussian smearing. A learned potential proposed each route, and r²SCAN and HSE06 each relaxed its ends and its elastic band, unless a member's note says otherwise. The other hybrids are single points on HSE06's path, and the other functionals on r²SCAN's. Each member has its own lowest route, so the partner atoms can differ, as well as what the series changes. A route has a start and an end. Each is this route's own local minimum, with the reactants or the products side by side, and their lowest form can lie well under it. Against 10 measured activation energies of H₂'s reaction with dangling bonds and of the H's loss, with zero-point terms, HSE06 was 0.35 eV off on average (16% of their size). That missed our marks, but beat predicting no change between like cases. The others' mean misses were: HISS 0.36 eV (17%), r²SCAN 0.39 eV (18%). At the Si and Ge of a channel, its barriers counted from H₂ in the gas were on average 0.33 eV too low (21%), and its energies to free an H atom 0.48 eV too high (18%). Some of the measured barriers count from H₂ dissolved in the oxide, which could move that first error by 0.1 eV (6%) either way. Those are all in Si, SiGe, SiC or SiO₂, and no other material's, passivant's or step's energy was checked."], "members": [{"member": "H that leaves", "note": "The step is H in the N vacancy → the vacancy + H on a nearby anion, in a cell of charge +2. In HSE06 and r²SCAN the top still has the start's bonds unstretched. They change between other images, where a top of their own wasn't climbed, and could be higher.", "HSE06": 2.24, "HISS": 2.51, "r²SCAN": 2.18}, {"member": "H₂", "note": "The step is the N vacancy + H₂ → 2 H on its cations, in a cell of charge +1. In HSE06 and r²SCAN the start lies under 0.03 eV below the top, and so is hardly a minimum.", "HSE06": 0.02, "HISS": 0.04, "r²SCAN": 0.01}], "agreement": {"margin": 0.05, "all methods": {"on_each_member's_sign": {"agree": 1, "disagree": 0, "too_close_to_tell": 1}, "on_each_pair's_order": {"agree": 1, "disagree": 0}}, "HISS against HSE06": {"on_each_member's_sign": {"agree": 1, "disagree": 0, "too_close_to_tell": 1}, "on_each_pair's_order": {"agree": 1, "disagree": 0}, "mean_difference": 0.145, "mean_absolute_difference_as_percent_of_the_mean_size": 12.8, "mean_absolute_difference_in_changes_between_members_as_percent_of_their_mean_size": 11.3}, "r²SCAN against HSE06": {"on_each_member's_sign": {"agree": 1, "disagree": 0, "too_close_to_tell": 1}, "on_each_pair's_order": {"agree": 1, "disagree": 0}, "mean_difference": -0.035, "mean_absolute_difference_as_percent_of_the_mean_size": 3.1, "mean_absolute_difference_in_changes_between_members_as_percent_of_their_mean_size": 2.3}}}, {"quantity": "the reverse barrier, in eV", "methods_and_checks": ["Plane-wave PAW DFT, with waves that fade out about a cutoff of 510 eV and end at 561, the one k-point (¼, ¼, ¼) and 0.01 eV of Gaussian smearing. A learned potential proposed each route, and r²SCAN and HSE06 each relaxed its ends and its elastic band, unless a member's note says otherwise. The other hybrids are single points on HSE06's path, and the other functionals on r²SCAN's. Each member has its own lowest route, so the partner atoms can differ, as well as what the series changes. A route has a start and an end. Each is this route's own local minimum, with the reactants or the products side by side, and their lowest form can lie well under it. Against 10 measured activation energies of H₂'s reaction with dangling bonds and of the H's loss, with zero-point terms, HSE06 was 0.35 eV off on average (16% of their size). That missed our marks, but beat predicting no change between like cases. The others' mean misses were: HISS 0.36 eV (17%), r²SCAN 0.39 eV (18%). At the Si and Ge of a channel, its barriers counted from H₂ in the gas were on average 0.33 eV too low (21%), and its energies to free an H atom 0.48 eV too high (18%). Some of the measured barriers count from H₂ dissolved in the oxide, which could move that first error by 0.1 eV (6%) either way. Those are all in Si, SiGe, SiC or SiO₂, and no other material's, passivant's or step's energy was checked."], "members": [{"member": "H that leaves", "note": "The step is H in the N vacancy → the vacancy + H on a nearby anion, in a cell of charge +2. In HSE06 and r²SCAN the top still has the start's bonds unstretched. They change between other images, where a top of their own wasn't climbed, and could be higher.", "HSE06": 1.07, "HISS": 1.19, "r²SCAN": 0.99}, {"member": "H₂", "note": "The step is the N vacancy + H₂ → 2 H on its cations, in a cell of charge +1. In HSE06 and r²SCAN the start lies under 0.03 eV below the top, and so is hardly a minimum.", "HSE06": 1.93, "HISS": 2.15, "r²SCAN": 1.97}], "agreement": {"margin": 0.05, "all methods": {"on_each_member's_sign": {"agree": 2, "disagree": 0}, "on_each_pair's_order": {"agree": 1, "disagree": 0}}, "HISS against HSE06": {"on_each_member's_sign": {"agree": 2, "disagree": 0}, "on_each_pair's_order": {"agree": 1, "disagree": 0}, "mean_difference": 0.17, "mean_absolute_difference_as_percent_of_the_mean_size": 11.3, "mean_absolute_difference_in_changes_between_members_as_percent_of_their_mean_size": 11.6}, "r²SCAN against HSE06": {"on_each_member's_sign": {"agree": 2, "disagree": 0}, "on_each_pair's_order": {"agree": 1, "disagree": 0}, "mean_difference": -0.02, "mean_absolute_difference_as_percent_of_the_mean_size": 4.0, "mean_absolute_difference_in_changes_between_members_as_percent_of_their_mean_size": 14.0}}}, {"quantity": "the reaction energy, in eV", "methods_and_checks": ["Plane-wave PAW DFT, with waves that fade out about a cutoff of 510 eV and end at 561, the one k-point (¼, ¼, ¼) and 0.01 eV of Gaussian smearing. A learned potential proposed each route, and r²SCAN and HSE06 each relaxed its ends and its elastic band, unless a member's note says otherwise. The other hybrids are single points on HSE06's path, and the other functionals on r²SCAN's. Each member has its own lowest route, so the partner atoms can differ, as well as what the series changes. A route has a start and an end. Each is this route's own local minimum, with the reactants or the products side by side, and their lowest form can lie well under it. Against 10 measured activation energies of H₂'s reaction with dangling bonds and of the H's loss, with zero-point terms, HSE06 was 0.35 eV off on average (16% of their size). That missed our marks, but beat predicting no change between like cases. The others' mean misses were: HISS 0.36 eV (17%), r²SCAN 0.39 eV (18%). At the Si and Ge of a channel, its barriers counted from H₂ in the gas were on average 0.33 eV too low (21%), and its energies to free an H atom 0.48 eV too high (18%). Some of the measured barriers count from H₂ dissolved in the oxide, which could move that first error by 0.1 eV (6%) either way. Those are all in Si, SiGe, SiC or SiO₂, and no other material's, passivant's or step's energy was checked."], "members": [{"member": "H that leaves", "note": "The step is H in the N vacancy → the vacancy + H on a nearby anion, in a cell of charge +2. In HSE06 and r²SCAN the top still has the start's bonds unstretched. They change between other images, where a top of their own wasn't climbed, and could be higher.", "HSE06": 1.17, "HISS": 1.33, "r²SCAN": 1.19}, {"member": "H₂", "note": "The step is the N vacancy + H₂ → 2 H on its cations, in a cell of charge +1. In HSE06 and r²SCAN the start lies under 0.03 eV below the top, and so is hardly a minimum.", "HSE06": -1.91, "HISS": -2.11, "r²SCAN": -1.96}], "agreement": {"margin": 0.05, "all methods": {"on_each_member's_sign": {"agree": 2, "disagree": 0}, "on_each_pair's_order": {"agree": 1, "disagree": 0}}, "HISS against HSE06": {"on_each_member's_sign": {"agree": 2, "disagree": 0}, "on_each_pair's_order": {"agree": 1, "disagree": 0}, "mean_difference": -0.02, "mean_absolute_difference_as_percent_of_the_mean_size": 11.7, "mean_absolute_difference_in_changes_between_members_as_percent_of_their_mean_size": 11.7}, "r²SCAN against HSE06": {"on_each_member's_sign": {"agree": 2, "disagree": 0}, "on_each_pair's_order": {"agree": 1, "disagree": 0}, "mean_difference": -0.015, "mean_absolute_difference_as_percent_of_the_mean_size": 2.3, "mean_absolute_difference_in_changes_between_members_as_percent_of_their_mean_size": 2.3}}}]}